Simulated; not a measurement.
{"formula": "LaEu3V4O16", "space_group": "C222", "property": "effective masses", "method": {"name": "r²SCAN without spin–orbit coupling or phonons, as the bare bands' conductivity masses, averaged over each edge's carriers at 300 K", "program": "The DFT code and BoltzTraP2 26.3.1"}, "notes": ["A carrier's mass is the harmonic mean over directions.", "The distance to the next band is the least at one k-point, among the states within 0.1 eV of the edge.", "A density-of-states mass is that of one band with both spins which would hold as many carriers.", "Spin–orbit coupling on its heavy atoms can change the masses markedly.", "The moments are held in their order, which a real crystal may have lost at 300 K. Another order, even of nearly the same energy, can halve or double a heavy mass.", "Values are capped at 50 mₑ. A heavier mass is only rough, and the interpolation's noise can make it far too light.", "The calculated cell is nearly 2 copies of a smaller one. That folds the bands, so the next band can be the same one, brought from another wavevector.", "The remaining notes are on the crystal's structure and ground state.", "r²SCAN puts Eu's filled 4f levels too high, which narrows the gap of a compound of divalent Eu or closes it, and its volume can be 5% too small. It also binds trivalent Eu too weakly, by about 0.6 eV for each Eu atom beyond its usual error, in our test against measurement.", "Beside the open 4f shell of trivalent Ce, Eu or Yb, the gap in r²SCAN usually opens at the 4f levels, and was 4 to 8 times too narrow in our tests on five oxides.", "r²SCAN can choose the wrong magnetic order, or give one to a crystal that really has none."], "caution": "Some of these results are doubtful; see the notes after them.", "structure": {"cell": {"a": 6.409, "b": 10.3, "c": 10.356}, "sites": [["La", "2a", 0, 0, 0], ["Eu", "2c", 0.5, 0, 0.5], ["Eu", "4k", 0.25, 0.25, 0.2532], ["V", "2b", 0, 0.5, 0], ["V", "2d", 0, 0, 0.5], ["V", "4k", 0.25, 0.25, 0.7429], ["O", "8l", 0.0788, 0.1608, 0.8325], ["O", "8l", 0.078, 0.3412, 0.655], ["O", "8l", 0.1664, 0.408, 0.091], ["O", "8l", 0.1702, 0.0901, 0.4096]], "relaxed_in": "r²SCAN", "starting_structure": "a guess, made by putting other elements into another crystal's structure, and relaxing or resizing it with learned potentials"}, "values": {"electron_mass_mₑ": 42, "electron_masses_by_direction_mₑ": {"along a": 15, "along b": "over 50", "along c": "over 50"}, "electron_density_of_states_mass_mₑ": 16, "effective_density_of_conduction_states_at_300_K_per_cm3": 1.7e+21, "distance_to_the_next_conduction_band_of_its_spin_eV": 0.0, "distance_to_the_conduction_bottom_of_the_other_spin_eV": 2.71, "hole_mass_mₑ": 20, "hole_masses_by_direction_mₑ": {"along a": 15, "along b": 19, "along c": 38}, "hole_density_of_states_mass_mₑ": 9.7, "effective_density_of_valence_states_at_300_K_per_cm3": 7.6e+20, "distance_to_the_next_valence_band_of_its_spin_eV": 0.0, "distance_to_the_valence_top_of_the_other_spin_eV": 0.25}, "ground_state": {"method": "r²SCAN", "program": "dft", "energy_above_hull_meV_per_atom": 4, "magnetic_order": "ferromagnetic", "kind_of_order_is_decided_in_this_method": false}, "notes_on_the_results": {"notes": ["Electrons: 15.4 mₑ along a, 170 along b and 730 along c, with a harmonic mean of 41.6. Their density-of-states mass, that of one band with both spins which would hold as many carriers as all their valleys do, is 16.3 mₑ. At the edge's own wavevector, the next band of its spin lies 0.03 eV higher. Among the states within 0.1 eV of the edge, that vertical distance falls to zero. The other spin's edge lies about 2.71 eV higher.", "The gap of these bands, 0.54 eV, is well under HSE06's, 3.34, so their edges may be other states than the real ones, or have other shapes.", "The remaining notes are on the crystal's structure and ground state.", "Its Eu has a moment of about 6 μB, which marks it as trivalent, or nearly so. The real trivalent ion has no moment in its ground state, since its orbital moment, which is left out here, cancels its spin. r²SCAN also puts its one empty majority-spin 4f level at or just above the Fermi level, which closes any real gap or makes it far too narrow.", "The magnetic order is undecided, since the lowest states are too close to rank with confidence."], "on_the_method": {"known_error": "We have no test on magnets or on bands as narrow as its electrons' and holes', whose masses depend strongly on the functional, and whose real carriers often hop as small polarons."}}, "run_times": {"this_property": ["r²SCAN single point with band energies, 6 runs (24 atoms, 120 k-points, spin-polarised): from 52 s (bands at 32 k-points) to 3.0 min (bands at 160 k-points) on 16 vCPUs (Intel Xeon), summing to 13 min.", "BoltzTraP2, band interpolation and Boltzmann transport (24 atoms, 18 bands, 152 irreducible k-points): 7 s on 4 vCPUs (Intel Xeon).", "Together these used 3.6 vCPU-hours."]}}